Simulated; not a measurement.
{"formula": "Mg2RuAl3", "space_group": "P6_3/mmc", "property": "Mössbauer parameters", "of": {"nucleus": "99Ru"}, "method": {"name": "r²SCAN", "program": "dft", "known_error": "In our tests its isomer shifts missed 11 measured ones by 0.06 mm/s on average, of a range of 1.9."}, "notes": ["The parameters are for atoms at rest. Velocities are for the γ ray of 89.4 keV. The coupling is eQVzz, for the excited level's tabulated quadrupole moment Q of +231 mb (Stone, IAEA, INDC(NDS)-0833, 2021).", "The isomer shift is against Ru metal, from the density at the nucleus by a straight line that is fitted to the measured shifts of 11 sites. Four of those are complex ions, which we calculated in salts of our own choice. We haven't compared this nucleus's calculated couplings with measured ones."], "caution": "Some of these results are doubtful; see the notes after them.", "structure": {"cell": {"a": 5.264, "c": 8.359}, "sites": [["Mg", "4f", "1/3", "2/3", 0.0521], ["Ru", "2a", 0, 0, 0], ["Al", "6h", 0.8359, 0.6718, 0.25]], "relaxed_in": "r²SCAN", "starting_structure": "a calculated one from the Alexandria database"}, "values": {"sites": {"Ru": {"isomer_shift_mm_per_s": -0.3, "quadrupole_coupling_mm_per_s": -0.11, "Vzz_1e21_V_per_m2": -1.42, "asymmetry": 0, "Vzz_axis": "along c"}}}, "ground_state": {"method": "r²SCAN", "program": "dft", "energy_above_hull_meV_per_atom": 83, "magnetic_order": "none"}, "notes_on_the_results": {"notes": ["At Ru, a coarser mesh of k-points changes the quadrupole coupling by 0.02 mm/s.", "By Löwdin's projections, Ru's d orbitals hold 7.86 electrons, and dxy + dx²−y² − (dxz + dyz)/2 − dz² is +0.12, with z along the axis of Vzz. These counts move charge from anions to cations, so they compare only between sites with like neighbours, and to about 0.03 electron. A positive imbalance makes Vzz more positive, but uneven p orbitals, which aren't counted, often outweigh it."]}, "run_times": {"this_property": ["r²SCAN single point with electric field gradients (12 atoms, 1,152 k-points): 7 s on 16 vCPUs (AMD EPYC).", "r²SCAN single point with electric field gradients (12 atoms, 600 k-points): 10 s on 4 vCPUs (AMD EPYC).", "r²SCAN single point (12 atoms, 600 k-points): 15 s on 4 vCPUs (AMD EPYC).", "Together these used 3.5 vCPU-minutes."]}}